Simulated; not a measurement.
{"formula": "MgIn2IrO6", "space_group": "R3", "property": "magnetic ground state among collinear orders", "method": {"name": "r²SCAN", "program": "The DFT code, and the DFT code for spin–orbit coupling, in r²SCAN's locally collinear form", "known_error": "On insulators without a U in our tests, it told rightly whether a magnet has a net moment or is an antiferromagnet in 124 of 135, missed measured ordered moments by 0.4 μB on average, and gave an order to 9 of 22 that really have none. Its competing phases and elements may have used any of our builds. Put on one zero, their energies agreed within 0.13 meV per atom in nine of ten, but about one magnetic run in fifty ended in another state."}, "notes": ["The moments are spins alone, and a site's is that within a sphere whose radius is about 0.4 of its atom's shortest bond. That holds only a third to three quarters of a 4d or 5d ion's spin.", "A label such as O1 counts that element's sites, in the structure's order.", "The values with spin–orbit coupling rest on a further run, with no atom moved and the spins started along c. All the others leave it out.", "The ground state's two gaps alone don't show whether spin–orbit coupling has inverted the bands.", "The magnetic orders were compared without spin–orbit coupling, which is strong on Ir, and can change which is lowest."], "caution": "Some of these results are doubtful; see the notes after them.", "values": {"magnetic_order": "antiferromagnetic", "kind_of_order_is_decided_in_this_method": true, "net_moment_μB_per_formula_unit": 0.0, "site_moments_μB": {"Ir": [0.48, -0.48], "O1": [0.07, -0.07, 0.0], "O2": [0.06, -0.06, 0.0]}, "with_spin_orbit": {"sizes_of_spin_moments_μB": {"Ir": 0.11}}, "without_it_on_the_same_k_points": {"sizes_of_spin_moments_μB": {"Ir": 0.48}}, "list_of_orders": [{"order": "the ground state's order (spins opposed in none of the Ir–Ir pairs at 5.34 Å and all at 5.57 Å)", "energy_meV_per_magnetic_atom": -4.9}, {"order": "spins opposed in half of the Ir–Ir pairs at 5.34 Å and all at 5.57 Å", "energy_meV_per_magnetic_atom": -3.1}, {"order": "parallel spins", "energy_meV_per_magnetic_atom": 0}, {"order": "spins opposed in all of the Ir–Ir pairs at 5.34 Å and all at 5.57 Å", "energy_meV_per_magnetic_atom": 1.7}]}, "structure": {"cell": {"a": 5.352, "c": 14.024}, "sites": [["Mg", "3a", 0, 0, 0], ["In", "3a", 0, 0, 0.2147], ["In", "3a", 0, 0, 0.7204], ["Ir", "3a", 0, 0, 0.5092], ["O", "9b", 0.0124, 0.3804, 0.7693], ["O", "9b", 0.0233, 0.7189, 0.6002]], "relaxed_in": "r²SCAN", "starting_structure": "a calculated one from the Alexandria database"}, "ground_state": {"method": "r²SCAN", "program": "The DFT code, and the DFT code for spin–orbit coupling, in r²SCAN's locally collinear form", "energy_above_hull_meV_per_atom": 98}, "notes_on_the_results": {"notes": ["By their coarse meshes of k-points, the list's energies can be several meV off.", "Spins are parallel out to 5.35 Å, and opposed in all of the Ir–Ir pairs at 5.60 Å and in all at 7.75 Å. The spins form alternating (001) layers, 4.7 Å apart.", "This is the lowest state found from 12 collinear starts. The list's distances and energies, per Ir, are from rougher runs with fewer k-points, on one structure close to the final one. With the two compared states relaxed and with the full k-points, this state lies 4.9 meV per Ir below parallel spins. The list leaves out further states, from +7.0 up.", "The starting structure's symmetry leaves electrons in a partly filled degenerate level, so strains that split it were tried too, and led to this state. Parallel spins weren't found with the same distortion, so the small difference between the two may hold more than a coupling of the spins.", "A distortion to a lower symmetry strains the crystal by up to 1.0% and shifts atoms by up to 0.03 Å, which is averaged out in the structure that is given. Before that averaging, Ir has 6 O at 1.99 to 2.07 Å.", "Without a U, the gap in r²SCAN of a compound with moments on an open d shell can be several times too narrow.", "The two runs' gaps are 0.51 eV with the coupling and 0.26 eV without it. The gap with the coupling is given as it stands, so its difference from the ground state's own gap includes the change of PAW data. With the coupling, single spins ended up to 49° from their starting order and axis, so its changes include that.", "With spin–orbit coupling, Ir's spin density can point many ways within each atom, and r²SCAN has no unique form for that. The run with it takes the locally collinear form, which follows the spin's direction at each point. The gap and Ir's spin can depend strongly on that choice, and on the code. The projected form, which is the DFT code's default and takes only the spin along one axis, tends to give narrower gaps, and the multicollinear form wider ones. None is known to be the most accurate.", "The integral of the spin density's size, whatever its direction, is 0.99 μB per formula unit with the coupling and 1.02 without it."]}}